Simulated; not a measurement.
{"what": "Modifying a surface, as before an etch: N replaced by 3 F, on AlN(0001), with three F for every four top Al atoms", "coverage": "1 exchange in the cell, which is 1.0 per nm², or 1/12 for each (1×1) cell of the unreconstructed face", "series": "The coverage changes, through 1, 2, 3, 4 and 6 in the cell.", "method": "Plane-wave PAW DFT in our DFT code, with a smooth cutoff centred on 570 eV, a Γ-centred 2×2 mesh, a dipole correction, and Gaussian smearing of 0.02 eV, extrapolated to zero. Slabs and gases were relaxed in r²SCAN+rVV10. RPBE, rev-vdW-DF2 and HSE06 are single points on the r²SCAN+rVV10 structures and lattice, and of those only rev-vdW-DF2 has dispersion. The cell keeps the untreated lattice, so a modified layer can be strained. Energies have no zero-point, thermal or spin–orbit terms, and none is a barrier. Each slab's energy had a search for lower electronic states, spin-polarised ones included (a lighter one in HSE06). Each gas is the lowest of a few shapes, in each functional's own lowest spin, which needn't be the measured ground state.", "starting_surface": "Al₄₈F₉H₉N₄₈, over 100.1 Å². The slab was cut from the bulk crystal, with 4 bilayers, and H on three in four of the back's N atoms, which fills its bands. The lowest 2 bilayers and those H are held. The top's arrangement is the lowest in DFT of several that annealing with the learned potential PET-MAD-S proposed. The slab is undoped, so the field of the crystal's spontaneous polarisation isn't screened by carriers. Its lowest empty level lies at its back, which narrows its gap and can take an adsorbate's electron. In the pattern that was calculated for this cell, two F in three lean into uneven bridges.", "search": "Basin hopping with short anneals, on the learned potentials PET-MAD-XS and PET-MAD-S (1.6), which have no spin, tried 4,023 structures, with the added atoms on the surface, in its bonds and beneath it. The lowest structures on like materials were also tried here, first on a learned potential. The surface's own atoms could move, but none was added or lost beyond the exchange, which fixes only the net composition. A structure didn't count if a molecule had come off, if two like added atoms had bonded, if one lay among the held atoms, or if it stood over 6 Å above the starting top. DFT calculated 16 of them and relaxed 16, with PET-MAD-S choosing the optimiser's steps. The lowest in this cell needn't be the real surface's form, nor one that it can reach.", "known_errors": "This surface's values haven't been checked against measurements. On elemental metals, r²SCAN+rVV10 overbound 14 measured adatoms by a mean 12% of their bonds (0.41 eV), and RPBE erred by 5%. Against nine measured enthalpies of reactions among main-group gases, the bare electronic energies were off by a mean 2% (0.16 eV) in r²SCAN+rVV10, 8% in RPBE, 5% in rev-vdW-DF2 and 2% in HSE06. Against four of tungsten's fluorides, which also lack spin–orbit coupling, r²SCAN+rVV10 overbound by a mean 7% (0.9 eV). Removal energies haven't been checked against measurements, and aren't etch rates. They can jump by several eV between coverages, with how well the hole heals. Of about 1,600 whose remaining atoms another calculation also reached, a fifth were over 10% lower with the rest in its lowest known form. RPBE's removal energies can be far below the others'. In one test each on Si, TiN and HfO₂, relaxing the slabs in RPBE at its own volume raised them by 1, 5 and 19% (up to 0.65 eV), which closed under a fifth of that difference. A second search, twice as hard and from another seed, ended over 0.05 eV a cell above or below the first in 3 of 78 plain overlayers, and in 33 of 76 rebuilt layers. Those 33 differed by a median 3% of the mean reaction energy (0.04 eV), and four by over 10%. On the same structures and one k-point, VASP differed from our DFT code by a mean 0.7% in both 173 reaction energies (0.01 eV) and 100 removal energies (0.03 eV). Lower structures can still have been missed. A rebuilt layer's shift of levels depends on the structure that its search ended in, which all the methods share. In 76 such layers a second search moved it by a mean 22% (0.24 eV) in r²SCAN+rVV10, and by up to 2 eV, with a change of sign. It moved 78 plain overlayers' shifts by a mean 4%, and seven of those by 0.05 to 0.5 eV.", "lowest_structure_in_r²SCAN+rVV10": "Back bonds broken in the cell, besides those of the atoms that were exchanged: 2 (2 of them to the starting surface's bridging OH, NHₓ or F). Added atoms that lie beneath a neighbour: 1. New bonds among the surface's own atoms: 1 Al–F.", "reaction_energies_eV (negative is downhill)": [{"reaction": "N(surface) + 3 HF(g) → 3 F(surface) + NH₃(g)", "mean_from_the_starting_surface": {"r²SCAN+rVV10": -4.58, "RPBE": -3.19, "rev-vdW-DF2": -3.91, "HSE06": -3.88}, "methods_on_its_sign": "they agree"}, {"reaction": "N(surface) + 3/2 F₂(g) → 3 F(surface) + 1/2 N₂(g)", "mean_from_the_starting_surface": {"r²SCAN+rVV10": -12.02, "RPBE": -10.48, "rev-vdW-DF2": -11.2, "HSE06": -11.49}, "methods_on_its_sign": "they agree"}], "taking_off_an_atom": {"about": "The energy to take one atom of the surface into the gas, alone or with ligands from within 5 Å. PET-MAD-S ranked up to 12 unlike atoms that have enough within that reach, mostly with only their own and the nearest others, and DFT relaxed what the easiest of those left behind. That had no further search, so each value is an upper bound on its reaction's energy in this cell. A lone atom was taken from a modified site. Bonds and moves are net changes, since a like atom can drop into the hole. Only these products were tried.", "from_this_surface": [{"leaves_as": "AlF₃(g)", "its_unpaired_electrons_in_r²SCAN+rVV10": 0, "energy_eV": {"r²SCAN+rVV10": 5.27, "RPBE": 3.45, "rev-vdW-DF2": 4.63, "HSE06": 4.4}, "methods_on_the_sign": "they agree", "bonds_cut": {"Al–N": 2, "Al–F": 3}, "net_bonds_gained_by_the_rest": {"Al–F": -1}, "its_ligands": "It had 2 of its 3 ligands, and took 1 from other atoms.", "atoms_tried": 12, "largest_move_of_the_rest_Å": 1.57}]}, "the_modified_layer": {"about": "All in r²SCAN+rVV10, as means over each group. For the surface's own atoms, two numbers are the values before and after the modification. Bonds are judged by distance. A back bond joins two of the starting surface's atoms, other than H and terminal groups, and counts as broken once it's 25% longer or another atom has gone into it. ICOHP (more negative for a stronger covalent bond, and not a bond energy) and the bond order ICOBI come from our DFT code's own, still provisional projection, and compare only between bonds of the same elements. Bader's charges are left out where their basins are in doubt. Löwdin's depend on the projection, and show only trends. The starting surface already has atoms like the added ones, so which count as added, here and in the structure, goes only by matching their places, and differs from the net change. That also counts any contact that has only slipped across our limit for a bond, with hardly a move.", "added_atoms": [{"atoms": "1 F, bonded to 1 Al", "height_over_those_Å": 0.95, "Bader_charge_e": -0.88, "Löwdin_charge_e": -0.5, "F–Al": {"length_Å": 1.661, "ICOHP_eV": -7.5, "ICOBI": 0.6}}, {"atoms": "1 F, bonded to 2 Al, with at least one of those over 0.6 Å above it", "height_over_those_Å": 0.36, "Bader_charge_e": -0.95, "Löwdin_charge_e": -0.44, "F–Al": {"length_Å": 1.93, "range_Å": [1.77, 2.09], "ICOHP_eV": -4.19, "ICOBI": 0.31}}, {"atoms": "1 F, bonded to 2 Al", "height_over_those_Å": 1.22, "Bader_charge_e": -0.9, "Löwdin_charge_e": -0.46, "F–Al": {"length_Å": 1.878, "range_Å": [1.8, 1.96], "ICOHP_eV": -4.56, "ICOBI": 0.35}}], "net_change_in_the_count_of_F_atoms, by_their_bonds_to_atoms_other_than_H": {"F with 1": 2, "F with 3": 1}, "lowest_and_highest_added_atom_over_the_starting_top_Å": [-2.63, -0.34], "mean_distance_to_the_nearest_like_added_atom_Å": {"F": 3.06}, "the_surface's_atoms": [{"atoms": "5 Al, bonded to 1 F of the added atoms", "rise_Å": 0.11, "Bader_charge_e": [2.52, 2.55], "change_of_Löwdin_charge_e": 0.09, "back_bonds_an_atom": {"before": 4.2, "kept": 3.0, "broken": 0.4, "lost_in_the_exchange": 0.8}, "kept_back_bonds": {"to": "F, N", "length_Å": [1.928, 1.885], "ICOHP_eV": [-5.12, -5.48], "ICOBI": [0.54, 0.567]}}], "broken_back_bonds_in_the_cell": 2}, "levels_eV": {"about": "The edges are the highest filled and lowest empty levels on the mesh, from the vacuum over the top face. The whole slab's are often states of its untreated back, so the upper half's take only levels with a third or more of their weight above about the starting slab's middle, and can jump by 1 eV or more as a level crosses that share. They are a thin slab's, which may be surface states, and aren't the bulk's ionisation energy or electron affinity.", "edges": {"r²SCAN+rVV10": {"before": {"whole_slab": [-8.36, -4.85], "upper_half": [-8.36, -3.7]}, "after": {"whole_slab": [-8.8, -5.35], "upper_half": [-8.8, -3.82]}}, "HSE06": {"before": {"whole_slab": [-9.02, -5.02], "upper_half": [-9.02, -3.43]}, "after": {"whole_slab": [-9.49, -5.55], "upper_half": [-9.49, -3.77]}}}, "rise_of_the_vacuum_level_over_the_held_atoms'_potential": {"r²SCAN+rVV10": 0.5, "RPBE": 0.47, "rev-vdW-DF2": 0.46, "HSE06": 0.53}}, "other_structures": {"others_that_r²SCAN+rVV10_relaxed_to_within_0.01_to_0.2_eV_a_cell": 9, "some_with_other_sites_or_bonds (which needn't be the next lowest)": [{"r²SCAN+rVV10_energy_above_this_one_eV_a_cell": 0.02, "added_atoms": "1 F bonded to 1 Al; 1 F bonded to 2 Al; 1 F bonded to 2 Al, with at least one of those over 0.6 Å above it. Broken bonds of the surface's own: 1. New ones: 2."}]}, "structure": {"about": "Relaxed in r²SCAN+rVV10, in Cartesian Å, and without its 57 deepest atoms.", "cell": [[10.752, 0.0, 0.0], [-5.376, 9.311, 0.0], [0.0, 0.0, 30.0]], "added": ["F 0.40 0.43 12.47", "F 7.91 3.06 12.40", "F -1.64 3.19 10.18"], "others": ["F 7.13 0.09 12.83", "F 4.24 7.47 12.79", "F 7.13 6.01 12.78", "F -1.22 8.05 12.72", "F 5.11 3.50 12.46", "F 0.32 5.76 12.38", "F 2.93 1.42 12.26", "F 2.62 4.35 12.23", "F -0.41 3.09 12.18", "Al 6.55 3.15 11.44", "Al -0.59 1.43 11.34", "Al -0.67 4.71 11.23", "Al 7.15 0.03 11.18", "Al 4.47 7.75 11.16", "Al 1.80 0.09 11.15", "Al 7.15 6.18 11.12", "Al 4.32 4.59 11.11", "Al -0.92 7.72 11.11", "Al 1.70 6.11 11.08", "Al 4.25 1.47 10.97", "Al 1.90 3.17 10.93", "N 9.00 0.12 10.59", "N 6.13 1.54 10.58", "N -4.47 7.79 10.55", "N -1.77 6.08 10.53", "N 0.91 7.75 10.53", "N 3.52 6.21 10.50", "N 6.17 4.69 10.48", "N 0.98 1.63 10.38", "N -1.84 9.19 10.36", "N 0.91 4.60 10.28", "N 3.61 3.07 10.28", "Al 8.97 0.03 8.66", "Al 6.25 1.55 8.65", "Al -4.48 7.77 8.64", "Al 0.90 7.76 8.62", "Al -1.79 6.18 8.62", "Al 6.25 4.67 8.62", "Al 3.58 6.21 8.60", "Al 0.91 1.56 8.54", "Al -1.81 9.27 8.52", "Al 0.90 4.65 8.47", "Al 3.60 3.10 8.46", "Al -1.79 3.11 8.41", "N 7.17 0.02 8.01", "N 4.48 7.78 8.00", "N -3.58 6.21 7.98", "N 7.15 3.10 7.98", "N -0.88 7.72 7.96", "N -0.89 1.56 7.95", "N 1.80 6.23 7.94", "N -3.60 9.31 7.94", "N 4.49 1.52 7.93", "N 4.48 4.68 7.93", "N -0.91 4.66 7.92", "N 1.80 3.10 7.90"]}, "beyond_DFT": {"method": "The RPA is exact exchange and the random-phase approximation's correlation on PBEsol's orbitals, in our DFT code, as single points without spin on the r²SCAN+rVV10 structures, and rSE adds renormalised single excitations. The slabs have one shifted k-point, or 2×2 where that needed a large correction, and 10 Å or more of vacuum, and the response a cutoff of 200 eV, with our DFT code's own corrections for the mesh and that cutoff. A 2×2 mesh moved three such energies by at most 2%, and six with large corrections by 1 to 22% (about 0.02 eV at most). 400 eV moved three on Si(100) by about 1%. These values haven't been checked against measurements.", "k_mesh": "1×1", "reaction": "N(surface) + 3 HF(g) → 3 F(surface) + NH₃(g)", "mean_from_the_starting_surface_eV": {"RPA": -4.07, "RPA+rSE": -4.39}}, "run_times": ["r²SCAN+rVV10 relaxation of the starting surface in our DFT code, with other functionals' single points (114 atoms): 636 s on 16 vCPUs (Intel Xeon).", "r²SCAN+rVV10 relaxations of a gas in our DFT code, with other functionals' single points, 5 runs (2 to 4 atoms): 56 to 1,851 s each on 8 vCPUs (AMD EPYC).", "relaxations with the treatment undone, on the learned potential PET-MAD-S (1.6): 250 s on 16 vCPUs (AMD EPYC 9755).", "HSE06 single points in our DFT code, from r²SCAN+rVV10's states, 2 runs (114 to 116 atoms): 40 to 44 s each on one H100.", "basin hopping on the learned potentials PET-MAD-XS and PET-MAD-S (1.6), 2 runs (116 atoms): 1,510 to 1,642 s each on 16 vCPUs (AMD EPYC).", "r²SCAN+rVV10 relaxations of a coverage's candidates in our DFT code, with other functionals' single points (116 atoms): 2,456 s on 16 vCPUs (Intel Xeon).", "relaxations with a learned potential, and not DFT (116 atoms): 1 s on one shared H100.", "r²SCAN+rVV10 relaxations of the surfaces that products leave behind, in our DFT code, with other functionals' single points (112 atoms): 600 s on 16 vCPUs (Intel Xeon).", "the RPA on PBEsol's orbitals, in our DFT code, 2 runs (114 to 116 atoms): 37 to 38 s each on one H100.", "the RPA on PBEsol's orbitals, in our DFT code, 2 runs (2 to 4 atoms): 10 to 11 s each on one H200."]}